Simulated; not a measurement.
{"formula": "Mn2Ni5Ge", "space_group": "Pbam", "property": "Bader charges", "method": {"name": "r²SCAN, with Bader's analysis of the density", "program": "our DFT code", "known_error": "In our tests on over 100 crystals, our DFT code's and VASP's mean charges of an element differed by 0.01 e in the median, and by about 0.3 e at most, in perchlorates, where our DFT code's match a calculation with all the electrons."}, "notes": ["A Bader charge is not an oxidation state: in a salt it's usually smaller, and in an alloy it also counts how the atoms share the space.", "Our own script averages the atoms' charges, and gives any maximum of the density on a bond between two like atoms of a non-metal or metalloid to those atoms.", "Electrons between the atoms, as in an electride, count as an atom's unless the density has a maximum there.", "The remaining notes are on the crystal's structure and ground state.", "r²SCAN can give a metal moments that are too large, or that the real one lacks, and can choose the wrong order."], "structure": {"cell": {"a": 5.03, "b": 9.98, "c": 3.705}, "sites": [["Mn", "4g", 0.2057, 0.1354, 0], ["Ni", "2b", 0, 0, 0.5], ["Ni", "4g", 0.2148, 0.3833, 0], ["Ni", "4h", 0.0441, 0.7487, 0.5], ["Ge", "2d", 0, 0.5, 0.5]], "relaxed_in": "r²SCAN", "starting_structure": "a calculated one from the Alexandria database"}, "values": {"mean_charges_e": {"Mn": 0.7, "Ni": -0.26, "Ge": -0.08}, "mean_basin_volumes_Å3": {"Mn": 10.2, "Ni": 11.8, "Ge": 13.7}}, "ground_state": {"method": "r²SCAN", "program": "our DFT code", "energy_above_hull_meV_per_atom": 0, "magnetic_order": "ferromagnetic"}, "run_times": {"this_property": ["Our DFT code, r²SCAN single point with Bader charges (16 atoms, 504 k-points, spin-polarised): 72 s on 16 vCPUs (AMD EPYC)."]}}